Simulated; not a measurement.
{"formula": "MnCo2NiN", "space_group": "P4/mmm", "property": "magnetic ground state among collinear orders", "method": {"name": "r²SCAN", "program": "dft", "known_error": "On metals of V to Ni other than oxides and halides in our tests, it told rightly whether a magnet has a net moment or is an antiferromagnet in 82 of 96, made strong magnets' net moments 14% too large on average, and gave moments to 13 of 22 that have no magnetic order. Its competing phases and elements may have used any of our builds. Put on one zero, their energies agreed within 0.13 meV per atom in nine of ten, but about one magnetic run in fifty ended in another state."}, "notes": ["The moments are spins alone, and a site's is that within a sphere whose radius is about 0.4 of its atom's shortest bond.", "Moments that are too large can reverse the polarisation's sign, as they do in iron.", "In our tests r²SCAN made most magnetic metals' net moments too large, a few by over half. A weak moment can be several times too large, and even a large one may not be real."], "caution": "Some of these results are doubtful; see the notes after them.", "structure": {"cell": {"a": 3.693, "c": 3.892}, "sites": [["Mn", "1a", 0, 0, 0], ["Co", "2e", 0, 0.5, 0.5], ["Ni", "1c", 0.5, 0.5, 0], ["N", "1b", 0, 0, 0.5]], "relaxed_in": "r²SCAN", "starting_structure": "a calculated one from the Alexandria database"}, "values": {"magnetic_order": "ferromagnetic", "kind_of_order_is_decided_in_this_method": true, "net_moment_μB_per_formula_unit": 7.4, "magnetisation_T": 1.62, "site_moments_μB": {"Mn": 3.06, "Co": 1.58, "Ni": 0.84, "N": 0.06}, "spin_polarisation_at_fermi_level_percent": -62, "list_of_orders": [{"order": "parallel spins", "energy_meV_per_magnetic_atom": 0}, {"order": "spins opposed in 1/4 of the Co–Co pairs at 2.61 Å, 1/4 of the Co–Mn pairs at 2.68 Å, half of the bridged Co–Co pairs at 3.69 Å and half of the Mn–Mn pairs at 3.89 Å", "energy_meV_per_magnetic_atom": 98}, {"order": "spins opposed in none of the Co–Co pairs at 2.61 Å, half of the Co–Mn pairs at 2.68 Å, none of the bridged Co–Co pairs at 3.69 Å and all of the Mn–Mn pairs at 3.89 Å", "energy_meV_per_magnetic_atom": 100}, {"order": "spins opposed in half of the Co–Co pairs at 2.61 Å, half of the Co–Mn pairs at 2.68 Å, all of the bridged Co–Co pairs at 3.69 Å and all of the Mn–Mn pairs at 3.89 Å", "energy_meV_per_magnetic_atom": 148}, {"order": "Co opposed to Mn (spins opposed in none of the Co–Co pairs at 2.61 Å, all of the Co–Mn pairs at 2.68 Å, none of the bridged Co–Co pairs at 3.69 Å and none of the Mn–Mn pairs at 3.89 Å)", "energy_meV_per_magnetic_atom": 150}]}, "ground_state": {"method": "r²SCAN", "program": "dft", "energy_above_hull_meV_per_atom": 135}, "notes_on_the_results": {"notes": ["By their coarse meshes of k-points, the list's energies can be several meV off.", "The polarisation is averaged over about 0.1 eV, and is negative since it favours the minority spin.", "The pairs that N bridges at over 140° are Co–N–Co at 3.69 Å (180°); and Mn–N–Mn at 3.89 Å (180°).", "This is the lowest state found from 11 collinear starts. The list's distances and energies, per Mn or Co or Ni atom, are from rougher runs with fewer k-points, on the structure relaxed from parallel spins. With the two compared states relaxed and with the full k-points, the best other state (spins opposed in none of the Co–Co pairs at 2.61 Å, half of Co–Mn at 2.68 Å, none of bridged Co–Co at 3.69 Å and all of Mn–Mn at 3.89 Å) lies 79 meV per Mn or Co or Ni atom higher. The list leaves out further states, from +125 up."]}}